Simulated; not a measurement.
{"formula": "MnFeP4O12", "space_group": "C2/c", "property": "band gap", "method": {"name": "HSE06, without phonons or spin–orbit coupling", "program": "dft", "known_error": "In our tests on 44 magnetic insulators of 3d metals, HSE06 missed the measured gap, mostly an edge of absorption, by 0.7 eV on average, and was usually too wide."}, "notes": ["Whether the gap is direct is judged in the zone of the magnetic cell, which is twice as large as the crystal's primitive cell and folds its bands.", "Excitations within a partly filled d shell can absorb light far below this gap.", "The remaining notes are on the crystal's structure and ground state.", "r²SCAN+U can choose the wrong magnetic order, or give one to a crystal that really has none."], "structure": {"cell": {"a": 12.066, "b": 8.459, "c": 10.008, "beta": 119.17}, "sites": [["Mn", "4e", 0, 0.5479, 0.25], ["Fe", "4c", 0.25, 0.25, 0], ["P", "8f", 0.0086, 0.232, 0.476], ["P", "8f", 0.194, 0.0043, 0.6977], ["O", "8f", 0.0393, 0.3722, 0.4135], ["O", "8f", 0.0471, 0.2538, 0.9193], ["O", "8f", 0.0826, 0.1183, 0.163], ["O", "8f", 0.1342, 0.1271, 0.5594], ["O", "8f", 0.2031, 0.4207, 0.8183], ["O", "8f", 0.2285, 0.0808, 0.8453]], "relaxed_in": "r²SCAN+U (U = 1.7 eV on Mn and 2.5 eV on Fe)", "starting_structure": "a guess, made by putting other elements into another crystal's structure, and relaxing or resizing it with learned potentials"}, "values": {"band_gap_eV": 4.44, "gap_type": "direct", "least_direct_gap_eV": 4.44, "sizes_of_the_largest_moments_within_atomic_spheres_μB": {"Mn": 4.23, "Fe": 3.47}}, "ground_state": {"method": "r²SCAN+U", "program": "dft", "energy_above_hull_meV_per_atom": 0, "band_gap_eV": 3.78, "magnetic_order": "antiferromagnetic"}, "run_times": {"this_property": ["HSE06 single point with band energies (72 atoms, 8 k-points, bands at 4 k-points, spin-polarised): 2.8 min on 32 vCPUs (AMD EPYC)."]}}